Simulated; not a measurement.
{"formula": "Sc4CuZnAl2", "space_group": "R-3m", "property": "electric field gradients and quadrupole couplings", "method": {"name": "r²SCAN", "program": "dft", "known_error": "In our tests on 74 crystals, 83 quadrupole couplings of various elements lay typically 10% from the measured ones, and within 25% four times in five, though small ones can be far off."}, "notes": ["The gradients are for atoms at rest. Vzz is the tensor's principal value of largest size. A coupling is the size of eQVzz/h, for the isotope's tabulated quadrupole moment Q (Stone, IAEA, INDC(NDS)-0833, 2021). A site's number counts its element's sites in the structure's order."], "caution": "Some of these results are doubtful; see the notes after them.", "values": {"sites": {"Sc1": {"Vzz_1e21_V_per_m2": -0.49, "asymmetry": 0.0, "isotope": "45Sc", "quadrupole_coupling_size_MHz": 2.61, "highest_NQR_line_MHz": 0.559}, "Sc2": {"Vzz_1e21_V_per_m2": 0.45, "asymmetry": 0.0, "isotope": "45Sc", "quadrupole_coupling_size_MHz": 2.38, "highest_NQR_line_MHz": 0.509}, "Cu": {"Vzz_1e21_V_per_m2": 0.36, "asymmetry": 0.0, "Vzz_axis": "along c (towards a neighbouring Sc)", "isotope": "63Cu", "quadrupole_coupling_size_MHz": 1.9, "highest_NQR_line_MHz": 0.952}, "Zn": {"Vzz_1e21_V_per_m2": -0.48, "asymmetry": 0.0, "isotope": "67Zn", "quadrupole_coupling_size_MHz": 1.43, "highest_NQR_line_MHz": 0.428}, "Al": {"Vzz_1e21_V_per_m2": -0.01}}}, "structure": {"cell": {"a": 4.731, "c": 23.17}, "sites": [["Sc", "6c", 0, 0, 0.1232], ["Sc", "6c", 0, 0, 0.3734], ["Cu", "3a", 0, 0, 0], ["Zn", "3b", 0, 0, 0.5], ["Al", "6c", 0, 0, 0.2491]], "relaxed_in": "r²SCAN", "starting_structure": "a calculated one from the Alexandria database"}, "ground_state": {"method": "r²SCAN", "program": "dft", "energy_above_hull_meV_per_atom": 30, "magnetic_order": "none"}, "notes_on_the_results": {"notes": ["By Löwdin's projections, Cu's d orbitals hold 9.69 electrons, and dxy + dx²−y² − (dxz + dyz)/2 − dz² is 0.00, with z along the axis of Vzz. These counts move charge from anions to cations, so they compare only between sites with like neighbours, and to about 0.03 electron. A positive imbalance makes Vzz more positive, but uneven p orbitals, which aren't counted, often outweigh it.", "At Sc1, Sc2, Zn and Al, a coarser mesh of k-points may change the gradient by up to a quarter, or by 0.04 × 10²¹ V/m² where it is small.", "At Al the asymmetry comes out as 0.00, and 27Al's coupling and highest NQR line as 0.053 and 0.016 MHz. Only Vzz is given as a value, and it shows only that the gradient is near zero, since in a metal so small a one may be mostly the k-mesh's noise."]}, "run_times": {"this_property": ["r²SCAN single point with electric field gradients, 2 runs (8 atoms): 7 s (1,372 k-points) and 15 s (2,916 k-points) on 16 vCPUs (AMD EPYC).", "r²SCAN single point (8 atoms, 784 k-points): 20 s on 4 vCPUs (AMD EPYC).", "Together these used 7.2 vCPU-minutes."]}}